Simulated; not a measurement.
{"formula": "Ca12Al14O33", "space_group": "I-4", "property": "relaxed structure and ground state", "method": {"name": "r²SCAN", "program": "VASP 6.6.1", "in_general": "The crystal is relaxed with density functional theory in VASP, a plane-wave PAW code, using r²SCAN, a meta-GGA functional, with spin. DFT starts from a learned potential's guess (PET-MAD or PET-OMat) where that lies near the starting structure, and from the starting structure too where the guess goes far. A few collinear magnetic orders are tried wherever a moment survives, and the relaxation keeps the starting symmetry unless such an order lowers it. All this is at 0 K, for perfectly ordered crystals, without zero-point energy, spin–orbit coupling, a Hubbard U or long-range dispersion forces. VASP gives the energies, forces and stresses, and our own optimiser moves the atoms and the cell, with the stress corrected for the finite cutoff.", "caveats": ["The real crystal has an extra oxide ion in a sixth of its cages, at random. This is an ordered model of it."]}, "values": {"volume_Å3_per_atom": 14.51, "density_g_per_cm3": 2.69, "formation_energy_eV_per_atom": -3.31, "cohesive_energy_eV_per_atom": 6.16, "band_gap_eV": 2.26, "least_direct_gap_eV": 2.26, "magnetic_order": "none"}, "structure": {"cell": {"a": 11.997, "c": 11.897}, "sites": [["Ca", "4e", 0, 0, 0.3214], ["Ca", "4f", 0, 0.5, 0.5144], ["Ca", "8g", 0.1113, 0.2468, 0.1226], ["Ca", "8g", 0.1353, 0.7543, 0.6232], ["Al", "2a", 0, 0, 0], ["Al", "2c", 0, 0.5, 0.25], ["Al", "8g", 0.0165, 0.7691, 0.8566], ["Al", "8g", 0.0182, 0.7303, 0.3925], ["Al", "8g", 0.1259, 0.2504, 0.6256], ["O", "2b", 0, 0, 0.5], ["O", "8g", 0.0353, 0.1919, 0.7232], ["O", "8g", 0.0374, 0.3081, 0.5248], ["O", "8g", 0.0582, 0.5971, 0.341], ["O", "8g", 0.0594, 0.8931, 0.9208], ["O", "8g", 0.0676, 0.3181, 0.9363], ["O", "8g", 0.0691, 0.1938, 0.3068], ["O", "8g", 0.1473, 0.7114, 0.8159], ["O", "8g", 0.1534, 0.7797, 0.4274]], "relaxed_in": "r²SCAN", "starting_structure": "a calculated one from the Alexandria database", "before_relaxation": {"space_group": "I-4", "cell": {"a": 12.117, "c": 12.015}, "sites": [["Ca", "4e", 0, 0, 0.3227], ["Ca", "4f", 0, 0.5, 0.5141], ["Ca", "8g", 0.1116, 0.2468, 0.1232], ["Ca", "8g", 0.1354, 0.7535, 0.6234], ["Al", "2a", 0, 0, 0], ["Al", "2c", 0, 0.5, 0.25], ["Al", "8g", 0.0167, 0.7694, 0.857], ["Al", "8g", 0.0179, 0.7304, 0.3927], ["Al", "8g", 0.1258, 0.2504, 0.6257], ["O", "2b", 0, 0, 0.5], ["O", "8g", 0.0352, 0.1921, 0.7234], ["O", "8g", 0.037, 0.3082, 0.5253], ["O", "8g", 0.0578, 0.5972, 0.3412], ["O", "8g", 0.0599, 0.8933, 0.9209], ["O", "8g", 0.0672, 0.3179, 0.9366], ["O", "8g", 0.0697, 0.1941, 0.3074], ["O", "8g", 0.1475, 0.7116, 0.8161], ["O", "8g", 0.1533, 0.7797, 0.4272]]}}, "notes_on_the_results": {"notes": ["Relaxed Ca₁₂Al₁₄O₃₃: space group I-4, 59 atoms in the primitive cell, 14.51 Å³ per atom, 2.69 g/cm³", "Neighbours: Ca1 has 5 O (1 at 2.13, 2 at 2.40 and 2 at 2.47 Å) [distorted CaO₅ square pyramid; 2 more O at 3.23 Å]. Ca2, Ca3 and Ca4 have 6 O at 2.31 to 2.55 Å [distorted CaO₆ trigonal prism]. Al1, Al2, Al3, Al4 and Al5 have 4 O at 1.72 to 1.78 Å [AlO₄ tetrahedron, angles 98 to 121°]. O1 has 2 Ca at 2.13 Å (180° apart). O2, O3, O4, O8 and O9 have 2 Al at 1.74 to 1.78 Å (135 to 138° apart) and 2 Ca at 2.35 to 2.55 Å. O5 has 2 Al at 1.74 and 1.75 Å (138° apart) and 1 Ca at 2.31 Å. O6 and O7 have 1 Al at 1.72 to 1.74 Å and 3 Ca at 2.34 to 2.47 Å. The shortest Ca–Al distance is 3.10 Å, Al–Al 3.24 Å and Ca–Ca 3.43 Å.", "Formation energy: −3.310 eV per atom, from fcc Ca (space group Fm-3m), fcc Al (space group Fm-3m) and O₂ molecules.", "Magnetism: no moments survive from a start with parallel spins.", "Band gap (r²SCAN): 2.26 eV, direct, at Γ."]}, "run_times": {"this_calculation": ["The learned potential PET-MAD, first guess at the structure, which DFT may not use (59 atoms): 22 s on 4 vCPUs (AMD EPYC).", "VASP, r²SCAN single point, 2 runs (59 atoms): 9.9 min (3×3×3 k-mesh) and 11 min (2×2×2 k-mesh, spin-polarised, light settings) on 16 vCPUs (Intel Xeon).", "The learned potential PET-OMat, finite-difference Hessian to precondition DFT's relaxation (59 atoms): 23 s on 4 vCPUs (AMD EPYC).", "VASP, r²SCAN relaxation (59 atoms, 2×2×2 k-mesh, 2 steps): 12 min on 16 vCPUs (Intel Xeon).", "VASP, r²SCAN single point with band energies (59 atoms, 16 k-points, bands at 17 k-points): 37 min on 16 vCPUs (AMD EPYC).", "Together these used 19 vCPU-hours."]}}